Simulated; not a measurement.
{"formula": "Pt3Ga4", "space_group": "C2/m", "property": "plasma frequency and Fermi velocity", "method": {"name": "r²SCAN", "program": "The DFT code and BoltzTraP2 26.3.1", "known_error": "In our tests on 28 metals, its plasma frequencies missed the measured ones by 13% in the median and were mostly too high, most of all in the magnets Fe and FeSn, at 1.7 and 2.6 times the measured."}, "notes": ["BoltzTraP2 interpolated the bands from 1226 irreducible k-points. The sums over the Fermi surface are at 300 K, without spin–orbit coupling. The plasma frequency is Drude's, unscreened. All electrons are taken to have one mean free path λ, which isn't calculated. Correlations that make electrons heavier are left out."], "structure": {"cell": {"a": 12.243, "b": 3.644, "c": 6.153, "beta": 113.46}, "sites": [["Pt", "2a", 0, 0, 0], ["Pt", "4i", 0.2499, 0, 0.3041], ["Ga", "4i", 0.1559, 0, 0.8337], ["Ga", "4i", 0.4118, 0, 0.6994]], "relaxed_in": "r²SCAN", "starting_structure": "a calculated one from the Alexandria database"}, "values": {"plasma_frequency_eV": 4.9, "rms_fermi_velocity_1e5_m_per_s": 6.81, "resistivity_times_mean_free_path_1e-16_ohm_m2": 15.6, "lowest_plasma_frequency_eV": 3.77, "highest_plasma_frequency_eV": 5.93, "resistivity_times_mean_free_path_along_best_axis_1e-16_ohm_m2": 11.2, "resistivity_times_mean_free_path_along_worst_axis_1e-16_ohm_m2": 24.0}, "ground_state": {"method": "r²SCAN", "program": "dft", "energy_above_hull_meV_per_atom": 97, "magnetic_order": "none"}, "notes_on_the_results": {"notes": ["The plasma frequency is 5.93 eV along b, 4.77 at 31° from c and 3.77 at 31° from the normal to the bc plane, with a root mean square of 4.90.", "The resistivity times λ is 11.2 × 10⁻¹⁶ Ω m² along b, 16.2 at 33° from a and 24.0 at 33° from the normal to the ab plane, with a harmonic mean of 15.6."]}, "run_times": {"this_property": ["r²SCAN single point with band energies, 5 runs (7 atoms, 384 k-points): from 8 s (bands at 176 k-points) to 21 s (bands at 1,226 k-points) on 16 vCPUs (AMD EPYC), summing to 59 s.", "BoltzTraP2, band interpolation and Boltzmann transport, 3 runs (7 atoms, 4 bands): from 8 s (437 irreducible k-points) to 13 s (1,226 irreducible k-points) on 4 vCPUs (AMD EPYC), summing to 30 s.", "Together these used 18 vCPU-minutes."]}}